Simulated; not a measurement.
{"formula": "La2FeC2", "space_group": "C2/m", "property": "Bader charges", "method": {"name": "r²SCAN, with Bader's analysis of the density", "program": "our DFT code", "known_error": "In our tests on over 100 crystals, our DFT code's and VASP's mean charges of an element differed by 0.01 e in the median, and by about 0.3 e at most, in perchlorates, where our DFT code's match a calculation with all the electrons."}, "notes": ["Sites are numbered by element in the order of the structure's list, and are given only where an element's atoms differ by 0.05 e or more.", "A Bader charge is not an oxidation state: in a salt it's usually smaller, and in an alloy it also counts how the atoms share the space.", "Our own script averages the atoms' charges, and gives any maximum of the density on a bond between two like atoms of a non-metal or metalloid to those atoms.", "Electrons between the atoms, as in an electride, count as an atom's unless the density has a maximum there.", "The remaining notes are on the crystal's structure and ground state.", "r²SCAN puts the magnetic metals Cr, Fe and Co too low in energy beside many of their compounds, so one that has been made can seem unstable, most of all where that element is among its competing phases.", "r²SCAN can give a metal moments that are too large, or that the real one lacks, and can choose the wrong order."], "values": {"mean_charges_e": {"La": 1.47, "Fe": 0.33, "C": -1.63}, "charges_of_unlike_sites_e": {"La1": 1.41, "La2": 1.52, "C1": -1.73, "C2": -1.53}, "mean_basin_volumes_Å3": {"La": 22.2, "Fe": 15.2, "C": 15.8}}, "structure": {"cell": {"a": 11.369, "b": 5.478, "c": 7.026, "beta": 123.56}, "sites": [["La", "4i", 0.0472, 0, 0.2918], ["La", "4i", 0.3105, 0, 0.879], ["Fe", "4i", 0.3716, 0, 0.3692], ["C", "4i", 0.1843, 0, 0.1081], ["C", "4i", 0.4896, 0, 0.6951]], "relaxed_in": "r²SCAN", "starting_structure": "a calculated one from the Alexandria database"}, "ground_state": {"method": "r²SCAN", "program": "our DFT code", "energy_above_hull_meV_per_atom": 64, "magnetic_order": "antiferromagnetic"}, "run_times": {"this_property": ["Our DFT code, r²SCAN single point with Bader charges (20 atoms, 288 k-points, spin-polarised): 83 s on 16 vCPUs (Intel Xeon)."]}}